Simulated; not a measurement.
{"formula": "ZrF", "space_group": "R-3m", "property": "electric field gradients and quadrupole couplings", "method": {"name": "r²SCAN+rVV10", "program": "dft", "known_error": "In our tests on 74 crystals, 83 quadrupole couplings of various elements lay typically 10% from the measured ones, and within 25% four times in five, though small ones can be far off."}, "notes": ["The gradients are for atoms at rest. Vzz is the tensor's principal value of largest size. A coupling is the size of eQVzz/h, for the isotope's tabulated quadrupole moment Q (Stone, IAEA, INDC(NDS)-0833, 2021)."], "caution": "Some of these results are doubtful; see the notes after them.", "values": {"sites": {"Zr": {"Vzz_1e21_V_per_m2": 3.86, "asymmetry": 0.0, "Vzz_axis": "along c", "isotope": "91Zr", "quadrupole_coupling_size_MHz": 16.4, "highest_NQR_line_MHz": 4.92}, "F": {"Vzz_1e21_V_per_m2": -2.1, "asymmetry": 0.0}}}, "structure": {"cell": {"a": 3.263, "c": 21.274}, "sites": [["Zr", "6c", 0, 0, 0.1107], ["F", "6c", 0, 0, 0.3842]], "relaxed_in": "r²SCAN+rVV10", "starting_structure": "a calculated one from the Alexandria database"}, "ground_state": {"method": "r²SCAN+rVV10", "program": "dft", "energy_above_hull_meV_per_atom": 64, "magnetic_order": "none"}, "notes_on_the_results": {"notes": ["At F, a coarser mesh of k-points may change the gradient by up to a quarter, or by 0.04 × 10²¹ V/m² where it is small.", "The remaining notes are on the crystal's structure and ground state.", "Another structure of this formula, one from Alexandria in space group R-3m too but with its atoms arranged differently, lies 17 meV per atom below the crystal."]}, "run_times": {"this_property": ["r²SCAN+rVV10 single point with electric field gradients, 2 runs (4 atoms): 7 s (6,250 k-points) and 12 s (17,150 k-points) on 16 vCPUs (AMD EPYC)."]}}